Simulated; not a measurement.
{"formula": "NaNiFeF6", "space_group": "P-31c", "property": "magnetic ground state among collinear orders", "method": {"name": "r²SCAN+U (U = 2.4 eV on Ni and 2.5 eV on Fe)", "program": "dft", "known_error": "On oxides and halides with a U in our tests, it told rightly whether a magnet has a net moment or is an antiferromagnet in 158 of 184, missed measured ordered moments by 0.3 μB on average, and gave an order to 10 of 11 that really have none. Its competing phases and elements may have used any of our builds. Put on one zero, their energies agreed within 0.13 meV per atom in nine of ten, but about one magnetic run in fifty ended in another state."}, "notes": ["The moments are spins alone, and a site's is that within a sphere whose radius is about 0.4 of its atom's shortest bond.", "In our tests on five chlorides and bromides, the gap in r²SCAN with a U was up to 1.5 eV too narrow. We have tested no fluoride, whose gap may be several eV too narrow."], "caution": "Some of these results are doubtful; see the notes after them.", "structure": {"cell": {"a": 5.208, "c": 9.674}, "sites": [["Na", "2b", 0, 0, 0], ["Ni", "2c", "1/3", "2/3", 0.25], ["Fe", "2d", "2/3", "1/3", 0.25], ["F", "12i", 0.0092, 0.365, 0.6403]], "relaxed_in": "r²SCAN+U (U = 2.4 eV on Ni and 2.5 eV on Fe)", "starting_structure": "a calculated one from the Alexandria database"}, "values": {"magnetic_order": "antiferromagnetic", "kind_of_order_is_decided_in_this_method": false, "net_moment_μB_per_formula_unit": 0.0, "site_moments_μB": {"Ni": [1.75, -1.75], "Fe": [4.1, -4.1], "F": [0.12, -0.12]}, "list_of_orders": [{"order": "the ground state's order (spins opposed in none of the Fe–Ni pairs at 3.01 Å and all at 4.84 Å)", "energy_meV_per_magnetic_atom": -0.2}, {"order": "spins opposed in none of the Fe–Ni pairs at 3.01 Å and half at 4.84 Å", "energy_meV_per_magnetic_atom": -0.1}, {"order": "parallel spins", "energy_meV_per_magnetic_atom": 0}, {"order": "spins opposed in 1/3 of the Fe–Ni pairs at 3.01 Å and none at 4.84 Å", "energy_meV_per_magnetic_atom": 0.4}, {"order": "Fe opposed to Ni (spins opposed in all of the Fe–Ni pairs at 3.01 Å and all at 4.84 Å)", "energy_meV_per_magnetic_atom": 1.4}]}, "ground_state": {"method": "r²SCAN+U", "program": "dft", "energy_above_hull_meV_per_atom": 14}, "notes_on_the_results": {"notes": ["By their coarse meshes of k-points, the list's energies can be several meV off.", "The magnetic order is undecided, since the lowest states are too close to rank with confidence. One of them has a net moment of 7.0 μB per formula unit, and the values are for another. Spins are parallel out to 3.01 Å, and opposed in all of the Fe–Ni pairs at 4.84 Å and in none of the Fe–Fe pairs at 5.21 Å. The spins form alternating (001) layers, 4.8 Å apart.", "This is the lowest state found from 15 collinear starts. The list's distances and energies, per Ni or Fe atom, are from rougher runs with fewer k-points, on the structure relaxed from parallel spins. With the full k-points, and relaxed only where that promised a gain, this state lies 0.2 meV per Ni or Fe atom below parallel spins. Relaxing this order promised next to no gain, so its structure is the one to which the parallel start relaxed. The list leaves out further states, from +0.4 up."]}}